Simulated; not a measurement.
{"formula": "Mg2Ge", "space_group": "Fm-3m", "property": "point defect", "of": {"defect": "B on Ge's site"}, "method": {"name": "r²SCAN supercell at one k-point, searched from several starting structures in PBEsol, corrected for its size, and set against HSE06's band edges", "program": "VASP 6.6.1, with our DFT code for the band edges and the permittivity, and pydefect 0.10.1 for the correction", "known_error": "Twenty-four acceptors' levels were 0.26 eV from measured ones on average, and mostly too deep; formation energies were 0.5 eV off for Schottky and Frenkel pairs, nearly all in halides, and a like calculation of neutral oxygen vacancies was 0.8 eV off."}, "notes": ["Charges from +1 to −1 were calculated, in a supercell of 48 atoms whose images lie 11.0 Å apart. There, at one mean-value k-point, away from Γ, VASP relaxed six defect structures with PBEsol, and then, with r²SCAN, the best at each charge that the defect held. A relaxation stops, often at its first step in the second functional, once it is predicted to gain under 4 meV more in the first or 8 meV in the second, and that gain is counted. One that runs out of steps may have up to 50 meV left. The size correction (after Kumagai and Oba) uses a static permittivity of 19.6.", "Aligned by the mean electrostatic potential, HSE06's valence-band top lies 0.14 eV below r²SCAN's, and its conduction-band bottom 0.05 eV below r²SCAN's, whose gap is 0.42 eV with the supercell's settings. Unless it is said below, a deep level stays put while those edges move, so its depth changes by that edge's shift.", "Only the nearest neighbours are listed, so longer bonds may be left out."], "caution": "The crystal's structure or ground state is in some doubt; see the notes after the results.", "values": {"host_band_gap_eV": 0.51, "stable_charges": [0, -1], "transition_levels": [{"charges": "0/-1", "above_valence_band_eV": 0.02, "below_conduction_band_eV": 0.49, "kind": "shallow acceptor"}], "formation_energy_with_fermi_level_at_valence_band_top_eV": {"0": 1.59, "-1": 1.61}, "formation_energy_with_fermi_level_in_mid_gap_eV": 1.35, "growth_for_these_energies": {"favours_the_defect": "most", "chemical_potentials_from_elements_at_0_K_eV": {"B": -0.27, "Ge": -1.05}, "in_equilibrium_with": ["elemental Mg", "solid MgB₂ from the Materials Project"]}}, "structure": {"cell": {"a": 6.367}, "sites": [["Mg", "8c", 0.25, 0.25, 0.25], ["Ge", "4a", 0, 0, 0]], "relaxed_in": "r²SCAN", "starting_structure": "a measured one from the Crystallography Open Database"}, "ground_state": {"method": "r²SCAN", "program": "our DFT code", "energy_above_hull_meV_per_atom": 0, "magnetic_order": "none"}, "notes_on_the_results": {"notes": ["The level (0/−1) is shallow: no deeper state of its hole was found by a search that began in PBEsol, and a hydrogen-like model with a calculated band mass of 0.61 free-electron masses binds it by roughly 0.022 eV.", "At a charge of −1, it has 8 Mg at 2.57 Å, where Ge had 8 Mg at 2.76 Å.", "The remaining notes are on the crystal's structure and ground state.", "In r²SCAN, a gap as narrow as this crystal's is often half the real one, or less."]}, "run_times": {"this_property": ["Our DFT code, r²SCAN single point (3 atoms, 5×5×5 k-mesh): 3 s on 4 vCPUs (Intel Xeon).", "Our DFT code, HSE06 single point with band energies (3 atoms, 6×6×6 k-mesh, bands at 1 k-point): 9 s on 16 vCPUs (Intel Xeon).", "Our DFT code, r²SCAN single point with band energies (3 atoms, 7×7×7 k-mesh, bands at 4 k-points): 4 s on 4 vCPUs (Intel Xeon).", "Our DFT code, r²SCAN DFPT Γ-point phonons, permittivity and Born charges with their ground state (3 atoms, 6×6×6 k-mesh, 9×9×9 k-mesh for the density and further k-points of its own for the field's response): 27 s on 4 vCPUs (Intel Xeon).", "pydefect, finite-size charge corrections, 5 runs: 2 s each on 4 vCPUs (AMD EPYC), summing to 10 s.", "Its runs, timed or not, include those on the perfect crystal, and any on an element, but not those behind its hull of competing phases."]}}